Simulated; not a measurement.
{"formula": "Na2Tl3GaI6", "space_group": "C2/m", "property": "electric field gradients and quadrupole couplings", "method": {"name": "r²SCAN+rVV10", "program": "dft", "known_error": "In our tests on 74 crystals, 83 quadrupole couplings of various elements lay typically 10% from the measured ones, and within 25% four times in five, though small ones can be far off."}, "notes": ["The gradients are for atoms at rest. Vzz is the tensor's principal value of largest size. A coupling is the size of eQVzz/h, for the isotope's tabulated quadrupole moment Q (Stone, IAEA, INDC(NDS)-0833, 2021). A site's number counts its element's sites in the structure's order.", "Spin–orbit coupling is left out, which can move the gradients at and beside Tl and I. In our tests it moved some heavy elements' by next to nothing, and Bi's in Bi₂Se₃ by over half.", "We haven't compared a gradient at Tl1 and Tl2 with measurement, so the known error doesn't cover it.", "The remaining notes are on the crystal's structure and ground state.", "Without spin–orbit coupling, the gap in r²SCAN+rVV10 of a halide of Tl or Pb is typically about 10% too narrow.", "With spin–orbit coupling a gap in r²SCAN+rVV10 is usually too narrow, so it needn't be nearer the real one than the gap without."], "caution": "Some of these results are doubtful; see the notes after them.", "structure": {"cell": {"a": 20.808, "b": 4.677, "c": 9.597, "beta": 105.15}, "sites": [["Na", "4i", 0.3321, 0, 0.1654], ["Tl", "2a", 0, 0, 0], ["Tl", "4i", 0.3346, 0, 0.6676], ["Ga", "2c", 0, 0, 0.5], ["I", "4i", 0.1636, 0, 0.6002], ["I", "4i", 0.1725, 0, 0.0685], ["I", "4i", 0.4921, 0, 0.2593]], "relaxed_in": "r²SCAN+rVV10", "starting_structure": "a calculated one from the Alexandria database"}, "values": {"sites": {"Na": {"Vzz_1e21_V_per_m2": 0.08, "asymmetry": 0.45, "isotope": "23Na", "quadrupole_coupling_size_MHz": 0.201, "highest_NQR_line_MHz": 0.104}, "Tl1": {"Vzz_1e21_V_per_m2": -3.63, "asymmetry": 0.94}, "Tl2": {"Vzz_1e21_V_per_m2": -2.88, "asymmetry": 0.44}, "Ga": {"Vzz_1e21_V_per_m2": 0.45, "asymmetry": 0.15, "isotope": "69Ga", "quadrupole_coupling_size_MHz": 1.86, "highest_NQR_line_MHz": 0.932}, "I1": {"Vzz_1e21_V_per_m2": 5.14, "asymmetry": 0.45, "Vzz_axis": "along its bonds to Ga and Tl", "isotope": "127I", "quadrupole_coupling_size_MHz": 85.5, "highest_NQR_line_MHz": 24.7}, "I2": {"Vzz_1e21_V_per_m2": 2.5, "asymmetry": 0.18, "Vzz_axis": "at 57° to its shortest bond (to Na)", "isotope": "127I", "quadrupole_coupling_size_MHz": 41.6, "highest_NQR_line_MHz": 12.4}, "I3": {"Vzz_1e21_V_per_m2": -5.0, "asymmetry": 0.25, "Vzz_axis": "along its bonds to Na and Tl", "isotope": "127I", "quadrupole_coupling_size_MHz": 83.2, "highest_NQR_line_MHz": 24.7}}}, "ground_state": {"method": "r²SCAN+rVV10", "program": "dft", "energy_above_hull_meV_per_atom": 46, "magnetic_order": "none"}, "notes_on_the_results": {"notes": ["By Löwdin's projections, I1's p orbital along the axis of Vzz holds 1.73 electrons, and the two across it 1.82 each on average; I2's p orbital along the axis of Vzz holds 1.80 electrons, and the two across it 1.83 each on average; I3's p orbital along the axis of Vzz holds 1.81 electrons, and the two across it 1.72 each on average. These counts move charge from anions to cations, so they compare only between sites with like neighbours, and to about 0.03 electron. In our tests an imbalance of under 0.2 electron followed the gradient poorly.", "Where the asymmetry is near 1, Vzz's sign and axis say little."]}, "run_times": {"this_property": ["r²SCAN+rVV10 single point with electric field gradients (12 atoms, 96 k-points): 21 s on 16 vCPUs (Intel Xeon).", "r²SCAN+rVV10 single point (12 atoms, 96 k-points): 27 s on 16 vCPUs (Intel Xeon).", "Together these used 13 vCPU-minutes."]}}